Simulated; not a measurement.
{"formula": "CaAuSb", "space_group": "P6_3mc", "property": "Mössbauer parameters", "of": {"nucleus": "197Au"}, "method": {"name": "r²SCAN", "program": "dft", "known_error": "Those of linear gold(I) were 11 to 38% too small, and those of square-planar gold(III) up to 1.9 mm/s off, most of all where the measured one is near zero."}, "notes": ["Spin–orbit coupling is left out, which can move the gradients at and beside Au and Sb. In our tests it moved some heavy elements' by next to nothing, and Bi's in Bi₂Se₃ by over half.", "The line was fitted to shifts from −1.47 to +2.45 mm/s, so one outside that range may be further off."], "values": {"sites": {"Au": {"isomer_shift_mm_per_s": null, "quadrupole_splitting_mm_per_s": 3.28, "Vzz_1e21_V_per_m2": 30.9, "asymmetry": 0, "Vzz_axis": "along c"}}}, "structure": {"cell": {"a": 4.652, "c": 8.045}, "sites": [["Ca", "2a", 0, 0, 0], ["Au", "2b", "1/3", "2/3", 0.2132], ["Sb", "2b", "1/3", "2/3", 0.7688]], "relaxed_in": "r²SCAN", "starting_structure": "a calculated one from the Materials Cloud three-dimensional crystals database, as copied in the data set Massive Atomic Diversity"}, "ground_state": {"method": "r²SCAN", "program": "dft", "energy_above_hull_meV_per_atom": 0, "magnetic_order": "none"}, "notes_on_the_results": {"notes": ["The parameters are for atoms at rest. Velocities are for the γ ray of 77.3 keV. The splitting has the sign of eQVzz, for the ground level's tabulated quadrupole moment Q of +547 mb (Stone, IAEA, INDC(NDS)-0833, 2021).", "At Au the isomer shift comes out as +2.54 mm/s.", "By Löwdin's projections in the DFT code, Au's d orbitals hold 9.70 electrons, and dxy + dx²−y² − (dxz + dyz)/2 − dz² is −0.07, with z along the axis of Vzz. These counts move charge from anions to cations, so they compare only between sites with like neighbours, and to about 0.03 electron. A positive imbalance makes Vzz more positive, but uneven p orbitals, which aren't counted, often outweigh it.", "The isomer shift is against a source in Pt, from the density at the nucleus by a straight line that is fitted to the measured shifts of 12 sites. It misses those by nearly a fifth of their range, so the shift isn't given as a value."]}, "run_times": {"this_property": ["r²SCAN single point with electric field gradients (6 atoms, 3,000 k-points): 73 s on 4 vCPUs (Intel Xeon).", "r²SCAN single point with electric field gradients on a coarser k-mesh as a check (6 atoms, 1,568 k-points): 33 s on 4 vCPUs (Intel Xeon).", "r²SCAN single point (6 atoms, 726 k-points): 15 s on 4 vCPUs (AMD EPYC).", "Together these used 8.1 vCPU-minutes."]}}